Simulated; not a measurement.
{"formula": "Ti2CoIr2CuGa2", "space_group": "P-4m2", "property": "relaxed structure and formation energy", "method": {"name": "r²SCAN", "program": "dft", "known_error": "On magnetic metals in our tests, it missed measured formation enthalpies by 0.08 eV per atom and volumes by 2% on average. Its competing phases and elements may have used any of our builds. Put on one zero, their energies agreed within 0.13 meV per atom in nine of ten, but about one magnetic run in fifty ended in another state."}, "notes": ["A learned potential took the relaxation's first steps, and DFT finished it. No distortion of lower symmetry was looked for, except any that an order of spins or orbitals brings, so the crystal may be unstable against one.", "The values with spin–orbit coupling rest on a further run, with no atom moved and the spins started along c. All the others leave it out.", "The hull is built from a list of measured and predicted phases of these elements, in the same method. Most of those were relaxed by a learned potential and then loosely by DFT, which in a few left the potential's cell as it was.", "In our tests the cohesive energies of 22 transition metals missed by 0.4 eV per atom on average, and a compound carries its elements' errors in proportion.", "The states at the Fermi level are averaged over about 0.1 eV.", "A label such as Ir1 counts that element's sites, in the structure's order.", "Our list of phases has no other structure of this formula, so none was compared.", "r²SCAN puts the magnetic metals Cr, Fe and Co too low in energy beside many of their compounds, so one that has been made can seem unstable, most of all where that element is among its competing phases. In our tests, the formation energies of CoSb, Co₂P, Zr₂Co, HfCo₂, FeGe, FeSi and Cr₃Si lay about 0.1 to 0.2 eV per atom above measured ones, but those of Pt's alloys with Cr or Fe (CrPt₃, FePt, FePt₃ and Fe₃Pt) lay about as far below.", "r²SCAN can give a metal moments that are too large, or that the real one lacks, and can choose the wrong order."], "values": {"formation_energy_eV_per_atom": -0.644, "energy_above_hull_meV_per_atom": 26, "cohesive_energy_eV_per_atom": 5.38, "band_gap_eV": 0.0, "states_at_fermi_level_per_eV_per_atom": 0.55, "unenhanced_sommerfeld_coefficient_mJ_per_K2_per_mol_of_atoms": 1.29, "density_g_per_cm3": 11.2, "volume_Å3_per_atom": 13.75, "magnetic_order": "antiferromagnetic", "kind_of_order_is_decided_in_this_method": true, "net_moment_μB_per_formula_unit": 0.0, "formation_energy_with_spin_orbit_eV_per_atom": -0.636, "band_gap_with_spin_orbit_eV": 0.0, "states_at_fermi_level_with_spin_orbit_per_eV_per_atom": 0.56, "dimensions_of_bonding": 3, "is_polar": false, "nearest_neighbours_Å": {"Ti–Co": 2.6, "Ti–Ir": 2.6, "Co–Ga": 2.61, "Ir–Ga": 2.61, "Cu–Ga": 2.62}, "neighbours": {"Ti": "2 Co at 2.60 Å, 4 Ir (2 at 2.60 and 2 at 2.63 Å), 2 Cu at 2.63 Å and 6 Ga (1 at 2.99, 4 at 3.02 and 1 at 3.06 Å)", "Co": "4 Ti at 2.60 Å, 4 Ga at 2.61 Å and 6 Ir at 3.02 Å", "Ir1": "4 Ti at 2.60 Å, 4 Ga at 2.61 Å, 4 Co at 3.02 Å and 2 Cu at 3.02 Å", "Ir2": "4 Ga at 2.62 Å, 4 Ti at 2.63 Å, 4 Cu at 3.02 Å and 2 Co at 3.02 Å", "Cu": "4 Ga at 2.62 Å, 4 Ti at 2.63 Å and 6 Ir at 3.02 Å", "Ga": "2 Co at 2.61 Å, 4 Ir (2 at 2.61 and 2 at 2.62 Å), 2 Cu at 2.62 Å and 6 Ti (1 at 2.99, 4 at 3.02 and 1 at 3.06 Å)"}, "lowest_mixture_of_other_formulas": [{"formula": "TiIrGa", "space_group": "P-62m", "share_of_atoms": 0.375, "formation_energy_eV_per_atom": -0.865, "structure_is_from": "Alexandria"}, {"formula": "Co2TiGa", "space_group": "Fm-3m", "share_of_atoms": 0.25, "formation_energy_eV_per_atom": -0.509, "structure_is_from": "the Materials Project"}, {"formula": "Ir2TiGa", "space_group": "I4/mmm", "share_of_atoms": 0.25, "formation_energy_eV_per_atom": -0.874, "structure_is_from": "OQMD"}, {"formula": "Cu", "share_of_atoms": 0.125}], "energy_above_that_mixture_meV_per_atom": 26}, "structure": {"cell": {"a": 4.266, "c": 6.047}, "sites": [["Ti", "2g", 0, 0.5, 0.2458], ["Co", "1a", 0, 0, 0], ["Ir", "1b", 0.5, 0.5, 0], ["Ir", "1d", 0, 0, 0.5], ["Cu", "1c", 0.5, 0.5, 0.5], ["Ga", "2g", 0, 0.5, 0.7512]], "relaxed_in": "r²SCAN", "before_relaxation": {"source": "a calculated one from the Open Quantum Materials Database", "space_group": "P-4m2", "cell": {"a": 4.289, "c": 6.067}, "sites": [["Ti", "2g", 0, 0.5, 0.2456], ["Co", "1a", 0, 0, 0], ["Ir", "1b", 0.5, 0.5, 0], ["Ir", "1d", 0, 0, 0.5], ["Cu", "1c", 0.5, 0.5, 0.5], ["Ga", "2g", 0, 0.5, 0.7512]]}}, "notes_on_the_results": {"notes": ["The formation energy is relative to ω-Ti (lower in r²SCAN than its usual form), ferromagnetic fcc Co (lower in r²SCAN than its usual form), fcc Ir, fcc Cu and α-Ga."]}, "run_times": {"relaxation_and_ground_state": ["The learned potential PET-OMat, first guess at the structure, which DFT may not use (8 atoms): 9 s on 4 vCPUs (AMD EPYC).", "r²SCAN single point, 10 runs: from 11 s (8 atoms, 392 k-points, light settings) to 45 s (16 atoms, 196 k-points, spin-polarised, light settings) on 4 vCPUs (AMD EPYC), summing to 4.6 min.", "r²SCAN single point, 3 runs (16 atoms, spin-polarised): from 19 s (256 k-points, light settings) to 30 s (384 k-points) on 16 vCPUs (AMD EPYC), summing to 73 s.", "r²SCAN relaxation, 2 runs (spin-polarised): 15 s (8 atoms, 360 k-points, 5 steps) and 38 s (16 atoms, 384 k-points, 4 steps) on 16 vCPUs (AMD EPYC).", "r²SCAN single point with band energies (16 atoms, 384 k-points, bands at 113 k-points, spin-polarised): 51 s on 16 vCPUs (AMD EPYC).", "r²SCAN single point with density of states (16 atoms, 5×5×5 k-mesh, 10×10×10 k-mesh for the density of states, spin-polarised): 31 s on 16 vCPUs (AMD EPYC).", "r²SCAN+SOC single point with density of states (16 atoms, 5×5×5 k-mesh, 10×10×10 k-mesh for the density of states): 74 s on 16 vCPUs (AMD EPYC).", "Together these used 94 vCPU-minutes."]}}